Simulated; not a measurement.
{"formula": "TlSO2Br", "space_group": "Pmmn", "property": "spin–orbit splittings at the band edges", "method": {"name": "r²SCAN with spin–orbit coupling", "program": "dft", "known_error": "In our tests on 11 semiconductors with no atom heavier than tellurium, r²SCAN's split-off energies were typically 5% under the measured ones (in Carrier and Wei, arXiv:cond-mat/0403409), while its gaps are usually too narrow, and its spin splittings have had only one test against measurement (Sakano et al., arXiv:1205.3005)."}, "notes": ["The bands, and so the gap, were made self-consistent with spin–orbit coupling, with no atom moved.", "The crystal has an inversion, which with time reversal keeps every level twofold, so no band's spins are split.", "Coordinates of k are in the reciprocal axes of the conventional cell.", "The remaining notes are on the crystal's structure and ground state.", "The gap in r²SCAN+rVV10 is typically 20 to 30% too narrow, by our tests."], "values": {"r²SCAN_gap_without_the_coupling_eV": 1.94, "r²SCAN_gap_with_the_coupling_eV": 1.92, "valence_top_at": "near k = (0.44, 0, 0.5)", "conduction_bottom_at": "zone-boundary point k = (0.5, 0.5, 0.5)", "valence_spin_splitting_meV": 0, "valence_spin_splitting_coefficient_α_eV_Å": 0, "conduction_spin_splitting_meV": 0, "conduction_spin_splitting_coefficient_α_eV_Å": 0}, "structure": {"origin_choice": 2, "cell": {"a": 5.26, "b": 5.906, "c": 7.279}, "sites": [["Tl", "2a", 0.25, 0.25, 0.242], ["S", "2a", 0.25, 0.25, 0.7473], ["Br", "2b", 0.25, 0.75, 0.4306], ["O", "4e", 0.25, 0.0434, 0.858]], "relaxed_in": "r²SCAN+rVV10", "starting_structure": "a calculated one, made by putting other elements into a structure from the Materials Project or the Crystallography Open Database and relaxing it with the learned potential PET-OMat"}, "ground_state": {"method": "r²SCAN+rVV10", "program": "dft", "energy_above_hull_meV_per_atom": 50, "magnetic_order": "none"}, "notes_on_the_results": {"notes": ["Without the coupling, neither edge is a threefold level that lies clear of the other bands, so no split-off energy is given.", "The remaining notes are on the crystal's structure and ground state.", "The crystal's relaxation began in space group P2_1/m with 10 atoms in the primitive cell, and ended within 0.03 Å of the higher symmetry of space group Pmmn."]}, "run_times": {"this_property": ["r²SCAN single point, 2 runs (10 atoms): 12 s (48 k-points) and 22 s (180 k-points) on 4 vCPUs (Intel Xeon).", "r²SCAN single point with band energies (10 atoms, 48 k-points, bands at 99 k-points): 9 s on 16 vCPUs (Intel Xeon).", "r²SCAN single point with band energies, 2 runs (10 atoms, 48 k-points): 13 s (bands at 36 k-points) and 17 s (bands at 50 k-points) on 4 vCPUs (Intel Xeon).", "r²SCAN+SOC single point with band energies (10 atoms, 48 k-points, with a search for the band edges over many further k-points): 10 s on 16 vCPUs (Intel Xeon).", "Together these used 9.3 vCPU-minutes."]}}